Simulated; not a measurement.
{"formula": "Ba5As2O2", "space_group": "Ima2", "property": "band gap", "method": {"name": "HSE06, without phonons or spin–orbit coupling, but for the values that name the coupling", "program": "dft", "known_error": "In our tests on 150 semiconductors to which it gave 1 to 4 eV, HSE06 missed the measured gap by 0.3 eV on average, and was up to about 1 eV too narrow in ionic ones."}, "notes": ["HSE06's band edges were sought on its k-mesh, at points where the ground state's bands lie at or near their edges, and where its own levels pointed to a narrower gap. So a place that symmetry doesn't fix is usually taken from those bands, and is only rough.", "Coordinates of k are in the reciprocal axes of the conventional cell."], "values": {"band_gap_eV": 1.74, "gap_type": "indirect", "valence_top_at": "near k = (0, 0.09, 0.22)", "conduction_bottom_at": "Γ", "least_direct_gap_eV": 1.83, "least_direct_gap_at": "Γ", "band_gap_with_spin_orbit_eV": 1.72}, "structure": {"cell": {"a": 20.949, "b": 7.514, "c": 7.258}, "sites": [["Ba", "4b", 0.25, 0.1224, 0], ["Ba", "8c", 0.0109, 0.2456, 0.1398], ["Ba", "8c", 0.1413, 0.5526, 0.9161], ["As", "8c", 0.1092, 0.5158, 0.3832], ["O", "4a", 0, 0, 0.3949], ["O", "4b", 0.25, 0.0694, 0.3518]], "relaxed_in": "r²SCAN+rVV10", "starting_structure": "a calculated one from the Open Quantum Materials Database"}, "ground_state": {"method": "r²SCAN+rVV10", "program": "dft", "energy_above_hull_meV_per_atom": 21, "band_gap_eV": 1.33, "magnetic_order": "none"}, "notes_on_the_results": {"notes": ["At their nearest, the two edges' k-points lie 0.21 Å⁻¹ apart.", "The gap with spin–orbit coupling is HSE06's, less the 0.02 eV that the coupling takes from the gap in r²SCAN on this structure."]}, "run_times": {"this_property": ["HSE06 single point with band energies (18 atoms, 32 k-points, bands at 5 k-points): 60 s on 32 vCPUs (AMD EPYC).", "r²SCAN single point, 2 runs (18 atoms): 23 s (24 k-points) and 56 s (75 k-points) on 4 vCPUs (AMD EPYC).", "r²SCAN single point with band energies, 3 runs (18 atoms, 24 k-points): from 17 s (bands at 23 k-points) to 23 s (bands at 46 k-points) on 16 vCPUs (AMD EPYC), summing to 57 s.", "r²SCAN+SOC single point with band energies (18 atoms, 24 k-points, with a search for the band edges over many further k-points): 1.8 min on 16 vCPUs (AMD EPYC).", "Together these used 81 vCPU-minutes.", "Of these, the runs added for a study of the band edges with spin–orbit coupling (methods run: r²SCAN, r²SCAN+SOC) used 49 vCPU-minutes.", "A calculation may also rest on runs that weren't added for it."]}}